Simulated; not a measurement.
{"title": "A matched pair for the selective deposition of Ru: Ru(EtCp)₂, with SiMe₃(NMe₂) as the inhibitor, on TiC(100) and on SiOCH", "precursor": "Ru(EtCp)₂ [bis(ethylcyclopentadienyl)ruthenium]", "inhibitor": "SiMe₃(NMe₂) [(dimethylamino)trimethylsilane]", "co-reactant": "H₂ [hydrogen]", "series": ["Selective deposition: Ru(EtCp)₂ [bis(ethylcyclopentadienyl)ruthenium], after SiMe₃(NMe₂) [(dimethylamino)trimethylsilane], on two surfaces. The first is each member in turn, and the second is methylated amorphous SiO₂ (a model of SiOCH), with 2.8 Si–CH₃ and 1.4 OH per nm²"], "method": "Plane-wave PAW DFT, on periodic slabs. Learned potentials quenched any glass and proposed the poses and paths, and r²SCAN+rVV10 refined the lowest, so it gives the structures, bond lengths and charges. The other functionals' energies are single points on those structures, with hybrids only where the slab has a gap. A lower pose or path may exist, and only a few sorts of first reaction were searched. On a layer those were up to three sorts at what is left of the surface, and one attack on the inhibitor.", "known_errors": "Such calculations failed our test of whether they predict a measured selectivity. A kinetic rule, which we fixed beforehand, turned their energies into a call of growth on one surface, on the other, or with no selectivity. It was right for 22 of 50 published cases (44%), where always saying “no selectivity” is right for 25. Of the 25 selective cases it got 6 and had 3 backwards, and it called 9 of the other 25 selective. Where all the functionals agreed it was right for 19 of 38. On 24 further cases it got 11, as does that same guess. This tests the slabs, the energies and that rule together, and says nothing of any one energy's accuracy. The simpler comparisons of rates that are given here weren't tested themselves, and neither they nor the methods' agreement should be read as a forecast of whether or where a film grows. Each surface is one small, ideal patch, which is taken to stay as it is. A rate is that of the most reactive site that was found, however scarce, so a face with few such sites can seem as reactive as one with many. Steps, grain boundaries, dirt, later reactions, the precursor's decomposition in the gas and the growth of nuclei are left out, so a ratio of first steps' rates isn't a film's selectivity. This method's transition states missed our check against measurements: r²SCAN+rVV10 put 18 of 19, mostly of small molecules on silicon and metals, lower against the gas than experiments do, and was off by 0.38 eV on average (76% of their mean size, or 3.7 decades in a rate at 250 °C), and rev-vdW-DF2 by 0.30 eV (59%). A second check judged r²SCAN+rVV10's mean errors by pass marks that we fixed beforehand. Its measurements are mostly of small molecules, and its desorptions mostly of weakly bound ones, near 200 K. The 55 free-energy barriers to desorption from metals were 22% off, mostly too high, which passes, but is no better than guessing one value for all (rev-vdW-DF2 was 30% off, mostly too low, and misses). Without Au and Ag r²SCAN+rVV10's error is 32%, which would miss. The 31 on bare oxides and graphite were 18% off, which passes (rev-vdW-DF2 was 29% off, and misses). The 20 prefactors of desorption were 1.5 decades off, mostly too high, which only just passes, but is no better than guessing one value for all. The 16 free-energy barriers to a first reaction on metals were 26% off, mostly too low, which misses (rev-vdW-DF2 was 26% off, mostly too low, and misses). The 14 free-energy barriers to a layer's decomposition on metals were 51% off, mostly too high, which misses, and is no better than guessing one value for all (rev-vdW-DF2 was 50% off, and misses). The worst was four times too high, in a perfect layer that left its fragments no free site, and 3 more layers gave no value. The 10 chances that a precursor reacts at a collision were 4.2 decades off, too high in 8, which misses, and is no better than guessing one value for all (rev-vdW-DF2 was 4.0 decades off, too high in 8, and misses). About half of those references are our estimates from the dose that saturates a face, whereas the calculation is for its best site. The 12 chances that H₂ or CH₄ reacts at a collision with a metal were 1.6 decades off, too high in 12, which passes (rev-vdW-DF2 was 1.0 decades off, too high in 10, and passes). The 43 full layers' densities were 27% off, which misses. On metals the outcome was right for 42 of 43 molecules that react on heating, and 18 of 27 that leave whole, which misses. Another 5 of its slowest cases hadn't ended. No rate was checked for a precursor of Mo, Ru or Hf, on a native oxide, or for any precursor on a layer. The SiOCH slab may not be in its lowest form. ", "definitions": "Energies are electronic ones, in eV, with no zero-point term. A binding energy, a top and a reaction energy count from the surface and the molecule apart, and are negative where they lie lower. A reaction's top is its highest saddle, or what stands in for one, and its products may lie higher still. Its barrier is that top above the whole molecule's bound state, as it's given. No barrier was searched between that state and the gas or a path's start, so the desorption barrier is taken as the binding's size. A reaction's values are those of the site where its path was followed, and its product may lie lower at another. A table of the fastest reaction's rates takes each method's own fastest at each temperature. But on a layer each reaction's way in from the gas was followed too, and gives the top where it's the harder step. A layer's loss counts from the intact layer, with any co-reactant apart. It's that of one of the better-held molecules, so a weaker one may go sooner, and the last ones later. A method that has no value for it is given r²SCAN+rVV10's in the fates. Those and the uptakes are a freshly dosed layer's, before any co-reactant. A star marks what is bound to the surface, and ·H a molecule or ligand that has taken up a hydrogen.", "rates": {"about": "Rates are by transition-state theory, from each named method's energies on r²SCAN+rVV10's structures, with a value for each temperature. The spread is the range of the methods' logarithms. rev-vdW-DF2 and optB88-vdW are close kin, so their agreement shows little. Gases are ideal, with their translation, rigid rotation, symmetry number and spin. Calculated vibrations are r²SCAN+rVV10's harmonic ones, of the whole molecule and of the surface's light atoms that it engages. A small imaginary one counts as real, and any under 50 cm⁻¹ is raised to that. Estimated vibrations come from a rule of ours, which turns a gas's rigid motions into soft vibrations and is fitted to calculated ones, so their prefactors are only typical ones. On 919 calculated states, most of them outside that fit, it misses the free energy's thermal part by 12% on average (about 13-fold in a rate at 280 °C), and by far more with bulky ligands, so it's shifted to match a like calculated state where there is one. For a bulky precursor that is bonded or reacting on an insulator's layer, that shift instead comes from fits of ours to how tightly its structure is held, made on about 4,000 calculated states. With each face left out in turn, they miss those states' thermal part by 5% on average (about threefold in a rate at 250 °C). They're less sure in the most crowded states, and at a top that is no saddle. Every site is taken to cover 0.2 nm², to match the calculated one, to ignore its neighbours and to trap each molecule that strikes it while it's empty. Desorption follows from that by detailed balance. “At once” marks a constant over kT/h, about 10¹³ s⁻¹, where this theory fails and no spread is given. A reaction's rate is how fast an unreacted site is converted for good, if that were its only reaction. A product can fall back until its by-product leaves, or until a further step uses it up, which is assumed to take a second. Only the time that a site spends unreacted is counted, so a rate can exceed that step's. A layer's group that leaves as a molecule counts as lost only once it's in the gas. The rate includes the wait for a molecule, so it can't exceed the collisions, and methods that all reach that limit may still differ on the barrier. Tunnelling, other conformers and a weakly bound molecule's free gliding are left out, so the spread isn't the whole error. These are single steps on an ideal face, and not rates of growth.", "celsius": [150, 250, 350], "pressures_Pa": {"precursor": 10, "inhibitor": 100, "co-reactant": 100}}, "surfaces": {"TiC(100)": {"is": "bare TiC(100)", "work_function_eV": {"r²SCAN+rVV10": 4.5}}, "SiOCH": {"is": "methylated amorphous SiO₂ (a model of SiOCH), with 2.8 Si–CH₃ and 1.4 OH per nm²", "note": "This is one patch of 1.5 nm² of one glass, whose sites differ from each other and from other patches'. It has strained small rings, and hollows about 5 Å deep. Its methyls are all on top, where a real low-k film also has them inside, and often pores.", "slab's_band_edges_from_the_vacuum_eV": {"r²SCAN+rVV10": {"highest_filled": -7.73, "lowest_empty": -1.43}, "HSE06-D3(BJ)": {"highest_filled": -8.57, "lowest_empty": -1.24}}}}, "precursor_on_the_clean_surfaces": {"TiC(100)": {"cell": "1.21 nm², 104 atoms before the gas, 3×3 k-points and 510 eV", "whole_molecule": {"held_by": "no bond or hydrogen bond, going by distances", "shortest_distances_Å": {"its C to the face's Ti": 2.84}, "bader_charge_of_the_bound_molecule_e": -0.07, "binding_energy_eV": {"r²SCAN+rVV10": -0.99, "rev-vdW-DF2": -0.85, "optB88-vdW": -1.05, "spread": "0.20 eV (20%)"}, "vibrations": "calculated", "desorption": {"log10_prefactor_per_second_at_250_C": 17.8, "log10_rate_constant_per_second": {"r²SCAN+rVV10": [7.0, 9.1, 10.5], "rev-vdW-DF2": [8.7, 10.5, 11.6], "optB88-vdW": [6.3, 8.5, 10.0], "spread": [2.4, 2.0, 1.6]}}}, "fastest_reaction_by_r²SCAN+rVV10_at_250_C": {"equation": "Ru(EtCp)₂ → C₁₄H₁₇Ru* + H*, by C–H scission (one of its paths)", "sort": "scission of one of its C–H bonds", "lengths_at_its_top_Å": {"C–H, parting": 1.22}, "bader_charge_of_the_gas's_atoms_at_its_end_e": -0.27, "barrier_eV": {"r²SCAN+rVV10": 1.62, "rev-vdW-DF2": 1.59, "optB88-vdW": 1.7, "spread": "0.11 eV (7%)"}, "top_eV": {"r²SCAN+rVV10": 0.63, "rev-vdW-DF2": 0.74, "optB88-vdW": 0.64, "spread": "0.11 eV (17%)"}, "reaction_energy_eV": {"r²SCAN+rVV10": -1.77, "rev-vdW-DF2": -1.5, "optB88-vdW": -1.59, "spread": "0.27 eV (15%)"}, "vibrations": "calculated", "log10_prefactor_per_second_at_250_C": 12.7}, "log10_rate_of_the_fastest_reaction_per_site_per_second": {"r²SCAN+rVV10": [-8.4, -7.0, -6.1], "rev-vdW-DF2": [-9.6, -8.0, -6.9], "optB88-vdW": [-8.5, -7.1, -6.2], "spread": [1.2, 1.0, 0.8]}, "other_reactions": [{"equation": "Ru(EtCp)₂ → C₁₄H₁₇Ru* + H*, by C–H scission (one of its paths)", "doubts": ["Some of these results are doubtful; see the notes after them."], "r²SCAN+rVV10": {"reaction_energy_eV": -0.23}, "notes_on_the_results": {"doubts": ["At 250 °C its product mostly falls back.", "On its path the molecule comes near its periodic image, so the values include that contact."]}}, {"equation": "Ru(EtCp)₂ → Ru(EtCp)* + EtCp*", "doubts": ["Some of these results are doubtful; see the notes after them."], "r²SCAN+rVV10": {"top_eV": 1.21, "reaction_energy_eV": -0.59}, "notes_on_the_results": {"doubts": ["On its path the molecule comes near its periodic image, so the values include that contact.", "Its reaction energy is that of a lower form of the product, to which no way was calculated."]}}]}, "SiOCH": {"cell": "1.45 nm², 109 atoms before the gas, 1×1 k-points and 540 eV", "whole_molecule": {"held_by": "no bond or hydrogen bond, going by distances", "shortest_distances_Å": {"its C to the face's H": 2.1}, "bader_charge_of_the_bound_molecule_e": 0.03, "binding_energy_eV": {"r²SCAN+rVV10": -0.84, "rev-vdW-DF2": -0.77, "optB88-vdW": -1.1, "HSE06-D3(BJ)": -0.97, "ωB97M-V": -0.9, "spread": "0.33 eV (39%)"}, "vibrations": "calculated", "desorption": {"log10_prefactor_per_second_at_250_C": 17.3, "log10_rate_constant_per_second": {"r²SCAN+rVV10": [8.6, 10.3, 11.4], "rev-vdW-DF2": [9.3, 10.9, 11.9], "optB88-vdW": [5.5, 7.8, 9.3], "HSE06-D3(BJ)": [7.0, 9.0, 10.3], "ωB97M-V": [7.8, 9.6, 10.8], "spread": [3.8, 3.1, 2.6]}}}, "fastest_reaction_by_r²SCAN+rVV10_at_250_C": {"equation": "O–H* + Ru(EtCp)₂ → O–Ru(EtCp)* + EtCpH", "doubts": ["Some of these results are doubtful; see the notes after them."], "sort": "exchange of its EtCp with the face's O–H", "lengths_at_its_top_Å": {"O–H, parting": 1.24, "H–C, forming": 1.35, "Ru–O, forming": 2.17}, "barrier_eV": {"r²SCAN+rVV10": 2.02, "rev-vdW-DF2": 1.98, "optB88-vdW": 1.91, "HSE06-D3(BJ)": 2.21, "ωB97M-V": 2.35, "spread": "0.44 eV (22%)"}, "top_eV": {"r²SCAN+rVV10": 1.18, "rev-vdW-DF2": 1.2, "optB88-vdW": 0.81, "HSE06-D3(BJ)": 1.24, "ωB97M-V": 1.44, "spread": "0.63 eV (53%)"}, "reaction_energy_with_the_by_product_in_the_gas_eV": {"r²SCAN+rVV10": 1.98, "rev-vdW-DF2": 1.89, "optB88-vdW": 1.57, "HSE06-D3(BJ)": 1.96, "ωB97M-V": 2.02, "spread": "0.45 eV (23%)"}, "desorption_barrier_of_the_by_product_eV": {"r²SCAN+rVV10": 1.73, "rev-vdW-DF2": 1.62, "optB88-vdW": 1.71, "HSE06-D3(BJ)": 1.57, "ωB97M-V": 1.57, "spread": "0.16 eV (9%)"}, "vibrations": "calculated", "log10_prefactor_per_second_at_250_C": 12.2, "notes_on_the_results": {"doubts": ["A stretch of its way has no located saddle, and a higher one may lie there."]}}, "log10_rate_of_the_fastest_reaction_per_site_per_second": {"r²SCAN+rVV10": [-18.6, -14.5, -11.5], "rev-vdW-DF2": [-17.8, -13.6, -10.9], "optB88-vdW": [-13.9, -10.6, -8.3], "HSE06-D3(BJ)": [-18.7, -14.3, -11.4], "ωB97M-V": [-19.5, -15.1, -12.5], "spread": [5.6, 4.5, 4.2]}}}, "inhibitor_on_the_clean_surfaces": {"TiC(100)": {"cell": "1.21 nm², 104 atoms before the gas, 3×3 k-points and 510 eV", "whole_molecule": {"held_by": "1 bond between its N and the face's Ti", "shortest_distances_Å": {"its N to the face's Ti": 2.55}, "its_most_stretched_bond": "Si–N, by 4%", "bader_charge_of_the_bound_molecule_e": -0.07, "binding_energy_eV": {"r²SCAN+rVV10": -1.09, "rev-vdW-DF2": -0.95, "optB88-vdW": -1.1, "spread": "0.15 eV (14%)"}, "vibrations": "calculated", "desorption": {"log10_prefactor_per_second_at_250_C": 19.1, "log10_rate_constant_per_second": {"r²SCAN+rVV10": [7.3, 9.6, 11.1], "rev-vdW-DF2": [9.0, 11.0, 12.2], "optB88-vdW": [7.2, 9.5, 11.0], "spread": [1.8, 1.5, 1.2]}}}, "fastest_reaction_by_r²SCAN+rVV10_at_250_C": {"equation": "SiMe₃(NMe₂) → SiMe₃* + NMe₂*", "doubts": ["Some of these results are doubtful; see the notes after them."], "sort": "scission of its Si–NMe₂ bond", "lengths_at_its_top_Å": {"Si–N, parting": 2.0}, "bader_charge_of_the_gas's_atoms_at_its_end_e": 0.24, "barrier_eV": {"r²SCAN+rVV10": 1.42, "rev-vdW-DF2": 1.39, "optB88-vdW": 1.46, "spread": "0.07 eV (5%)"}, "top_eV": {"r²SCAN+rVV10": 0.33, "rev-vdW-DF2": 0.44, "optB88-vdW": 0.36, "spread": "0.11 eV (33%)"}, "reaction_energy_eV": {"r²SCAN+rVV10": -1.1, "rev-vdW-DF2": -0.93, "optB88-vdW": -0.94, "spread": "0.17 eV (15%)"}, "vibrations": "calculated", "log10_prefactor_per_second_at_250_C": 10.8, "notes_on_the_results": {"doubts": ["Its reaction energy is that of a lower form of the product, to which no way was calculated."]}}, "log10_rate_of_the_fastest_reaction_per_site_per_second": {"r²SCAN+rVV10": [-8.1, -7.2, -6.9], "rev-vdW-DF2": [-9.4, -8.2, -8.2], "optB88-vdW": [-8.4, -7.5, -8.1], "spread": [1.3, 1.0, 1.3]}, "other_reactions": [{"equation": "SiMe₃(NMe₂) → C₅H₁₄NSi* + H*, by C–H scission", "r²SCAN+rVV10": {"reaction_energy_eV": -0.18}, "notes_on_the_results": {"doubts": ["At 250 °C its product mostly falls back."]}}]}, "SiOCH": {"cell": "1.45 nm², 109 atoms before the gas, 1×1 k-points and 540 eV", "whole_molecule": {"held_by": "1 hydrogen bond between its N and the face's H", "shortest_distances_Å": {"its N to the face's H": 1.68}, "bader_charge_of_the_bound_molecule_e": 0.08, "binding_energy_eV": {"r²SCAN+rVV10": -0.84, "rev-vdW-DF2": -0.79, "optB88-vdW": -0.98, "HSE06-D3(BJ)": -0.88, "ωB97M-V": -0.82, "spread": "0.19 eV (23%)"}, "vibrations": "calculated", "desorption": {"log10_prefactor_per_second_at_250_C": 18.2, "log10_rate_constant_per_second": {"r²SCAN+rVV10": [9.3, 11.0, 12.2], "rev-vdW-DF2": [9.9, 11.5, 12.6], "optB88-vdW": [7.6, 9.7, 11.0], "HSE06-D3(BJ)": [8.8, 10.6, 11.8], "ωB97M-V": [9.5, 11.2, 12.3], "spread": [2.3, 1.8, 1.6]}}}, "fastest_reaction_by_r²SCAN+rVV10_at_250_C": {"equation": "O–H* + SiMe₃(NMe₂) → O–SiMe₃* + HNMe₂", "sort": "exchange of its NMe₂ with the face's O–H", "lengths_at_its_top_Å": {"O–H, parting": 1.65, "H–N, forming": 1.05, "Si–O, forming": 2.31}, "barrier_eV": {"r²SCAN+rVV10": 0.56, "rev-vdW-DF2": 0.52, "optB88-vdW": 0.49, "HSE06-D3(BJ)": 0.58, "ωB97M-V": 0.5, "spread": "0.09 eV (16%)"}, "top_eV": {"r²SCAN+rVV10": -0.28, "rev-vdW-DF2": -0.27, "optB88-vdW": -0.49, "HSE06-D3(BJ)": -0.3, "ωB97M-V": -0.32, "spread": "0.22 eV (79%)"}, "reaction_energy_with_the_by_product_in_the_gas_eV": {"r²SCAN+rVV10": -1.0, "rev-vdW-DF2": -0.93, "optB88-vdW": -1.06, "HSE06-D3(BJ)": -1.07, "ωB97M-V": -1.02, "spread": "0.14 eV (14%)"}, "desorption_barrier_of_the_by_product_eV": {"r²SCAN+rVV10": 0.41, "rev-vdW-DF2": 0.4, "optB88-vdW": 0.57, "HSE06-D3(BJ)": 0.46, "ωB97M-V": 0.45, "spread": "0.17 eV (41%)"}, "vibrations": "calculated", "log10_prefactor_per_second_at_250_C": 11.9}, "log10_rate_of_the_fastest_reaction_per_site_per_second": {"r²SCAN+rVV10": [0.6, 0.3, 0.0], "rev-vdW-DF2": [0.5, 0.2, 0.0], "optB88-vdW": [3.0, 2.2, 1.7], "HSE06-D3(BJ)": [0.8, 0.4, 0.2], "ωB97M-V": [1.1, 0.6, 0.4], "spread": [2.5, 2.0, 1.7]}}}, "inhibitor_layers": {"TiC(100)": {"no_layer": "No layer was built, since by r²SCAN+rVV10 the whole molecule leaves within a second even at 100 °C, and no reaction that was found would leave a lasting product within an hour at 1 kPa and up to 400 °C."}, "SiOCH": {"form": "a layer of SiC₃H₉ from SiMe₃(NMe₂), held by Si–O bonds, in place of some of the face's H (SiMe₃(NMe₂) + H* → SiC₃H₉* + C₂H₇N)", "doubts": ["Some of these results are doubtful; see the notes after them."], "molecules_in_the_cell": 1, "molecules_per_nm2": 0.7, "height_Å": 3.1, "bonds_to_the_face": {"Si–O": {"for_each_molecule": 1.0, "mean_Å": 1.65}}, "share_of_the_face_hidden_from_above": 0.2, "widest_opening_from_above_Å": 10.4, "face's_protons_left_in_the_cell": {"O–H": 1}, "energy_of_adding_the_first_eV": {"r²SCAN+rVV10": -1.0, "rev-vdW-DF2": -0.94, "optB88-vdW": -1.09, "HSE06-D3(BJ)": -1.1, "ωB97M-V": -1.03, "spread": "0.16 eV (16%)"}, "loss_by_H₂": {"equation": "C₃H₉Si* + H₂ → C₃H₁₀Si + H*", "top_eV": {"r²SCAN+rVV10": 2.55, "rev-vdW-DF2": 2.48, "optB88-vdW": 2.53, "HSE06-D3(BJ)": 2.57, "ωB97M-V": 2.67, "spread": "0.19 eV (7%)"}, "reaction_energy_with_the_by_product_in_the_gas_eV": {"r²SCAN+rVV10": 1.37, "rev-vdW-DF2": 1.31, "optB88-vdW": 1.5, "HSE06-D3(BJ)": 1.38, "ωB97M-V": 1.38, "spread": "0.19 eV (14%)"}, "vibrations": "calculated", "log10_rate_per_molecule_per_second": {"r²SCAN+rVV10": [-27.3, -21.4, -17.4], "rev-vdW-DF2": [-26.5, -20.7, -16.8], "optB88-vdW": [-27.1, -21.2, -17.2], "HSE06-D3(BJ)": [-27.5, -21.5, -17.5], "ωB97M-V": [-28.8, -22.6, -18.4], "spread": [2.3, 1.9, 1.6]}}, "notes_on_the_results": {"doubts": ["The layer that we call full hides 20% of the face, not counting the face's own groups, and has an opening 10.4 Å wide. One more molecule can be added, and only our criterion on its energy stops the layer there."]}}}, "precursor_on_a_full_layer": {"SiOCH": {"cell": "1.45 nm², with 121 atoms in the slab and its layer, 1×1 k-points and a cutoff of 540 eV", "whole_molecule": {"held_by": "no bond or hydrogen bond, going by distances", "shortest_distances_Å": {"its C to the face's H": 2.61}, "height_of_its_Ru_above_the_undisturbed_layer's_highest_heavy_atom_Å": 0.3, "bader_charge_of_the_bound_molecule_e": 0.01, "binding_energy_eV": {"r²SCAN+rVV10": -0.72, "rev-vdW-DF2": -0.67, "optB88-vdW": -0.98, "HSE06-D3(BJ)": -0.82, "ωB97M-V": -0.82, "spread": "0.31 eV (43%)"}, "vibrations": "estimated", "desorption": {"log10_prefactor_per_second_at_250_C": 18.2, "log10_rate_constant_per_second": {"r²SCAN+rVV10": [10.9, 12.4, "at once"], "rev-vdW-DF2": [11.6, 12.9, "at once"], "optB88-vdW": [7.9, 9.9, 11.2], "HSE06-D3(BJ)": [9.7, 11.4, 12.5], "ωB97M-V": [9.7, 11.4, 12.5], "spread": [3.7, 3.0, null]}}}, "fastest_reaction_by_r²SCAN+rVV10_at_250_C": {"equation": "O–H* + Ru(EtCp)₂ → O–Ru(EtCp)* + EtCpH", "sort": "exchange of its EtCp with the face's O–H", "lengths_at_its_top_Å": {"O–H, parting": 1.26, "H–C, forming": 1.35, "Ru–O, forming": 2.14}, "barrier_eV": {"r²SCAN+rVV10": 2.51, "rev-vdW-DF2": 2.48, "optB88-vdW": 2.36, "HSE06-D3(BJ)": 2.73, "ωB97M-V": 2.84, "spread": "0.48 eV (19%)"}, "top_eV": {"r²SCAN+rVV10": 1.79, "rev-vdW-DF2": 1.81, "optB88-vdW": 1.38, "HSE06-D3(BJ)": 1.9, "ωB97M-V": 2.01, "spread": "0.63 eV (35%)"}, "reaction_energy_with_the_by_product_in_the_gas_eV": {"r²SCAN+rVV10": 2.46, "rev-vdW-DF2": 2.47, "optB88-vdW": 2.09, "HSE06-D3(BJ)": 2.47, "ωB97M-V": 2.47, "spread": "0.38 eV (15%)"}, "desorption_barrier_of_the_by_product_eV": {"r²SCAN+rVV10": 1.43, "rev-vdW-DF2": 1.43, "optB88-vdW": 1.5, "HSE06-D3(BJ)": 1.28, "ωB97M-V": 1.28, "spread": "0.22 eV (15%)"}, "vibrations": "estimated", "log10_prefactor_per_second_at_250_C": 12.8}, "log10_rate_of_the_fastest_reaction_per_site_per_second": {"r²SCAN+rVV10": [-24.7, -19.2, -15.8], "rev-vdW-DF2": [-24.7, -19.3, -16.0], "optB88-vdW": [-20.2, -15.6, -12.7], "HSE06-D3(BJ)": [-24.8, -19.7, -16.6], "ωB97M-V": [-25.2, -20.5, -17.4], "spread": [5.0, 4.9, 4.7]}}}, "precursor_on_a_layer_with_one_molecule_missing": {"SiOCH": "The cell holds one molecule, so this is the clean surface."}, "comparison": {"about": "These are calculated steps on ideal slabs, and no forecast of whether or where a film grows, even where the methods agree. A rule that we built on such steps called 22 of 50 published cases of selective deposition rightly (44%), where always saying “no selectivity” gets 25. What follows comes from the same states as the rates above. The precursor's uptake is how often an empty site gains it for at least a second. Where the bound molecule stays that long, every collision is assumed to count, less any that a calculated saddle before that state turns back. Otherwise it's the collisions times the chance of its likeliest reaction that leaves its central atom there. It has a range where a product can fall back or carry that atom off, or where the whole molecule, if it ignored its neighbours, would fill most sites but leaves within a second, as the further step that uses that state up takes a second or no time. Where r²SCAN+rVV10 has a by-product leave within that second, its calculated exit is the further step, and gives no range. By our own criterion the inhibitor stays where a lone molecule takes the layer's form within 100 s at 100 Pa, and then can't return to the gas within a second. A form that loses an H to a metal, or an acidic one to a bare metallic nitride's N or a metal's adsorbed O (whose hop to the metal is assumed), stays instead unless it's over 0.2 eV uphill in free energy, with that H adsorbed or gone as H₂ at 0.1 Pa, and always where we lack the H's energy. The layer is then taken to be complete, unless heat removes one of its molecules, or takes one over the top of a scission on a metal (other than a β hydrogen's), within a second, which may only thin it, and the precursor then has no rate. Nor has it where a form that wouldn't last crosses such a top, or loses one of two fragments other than H, sooner than it returns to the gas. Otherwise, where no form stays the surface is taken to be clean, though a few molecules may still break there, and where only another form does, whose layer wasn't calculated, the precursor has no rate. A layer is full by our own cut-off on what a further molecule gains, and a missing molecule's site is as it was before the inhibitor came. Further bonds, cross-links and reactions of a molecule's leftover ligands are left out, and only a few sorts of loss were searched. A form that has given off a by-product is assumed not to return, though on a hydroxylated oxide it might, by taking a neighbouring OH's proton.", "the_inhibitor's_fate": {"TiC(100)": {"r²SCAN+rVV10": ["reacts too slowly to stay", "reacts too slowly to stay", "doesn't stay"], "rev-vdW-DF2": ["reacts too slowly to stay", "reacts too slowly to stay", "doesn't stay"], "optB88-vdW": ["reacts too slowly to stay", "reacts too slowly to stay", "doesn't stay"]}, "SiOCH": {"note": "These leave out its decomposition, which has no calculated rate.", "r²SCAN+rVV10": ["stays", "stays", "stays"], "rev-vdW-DF2": ["stays", "stays", "stays"], "optB88-vdW": ["stays", "stays", "stays"], "HSE06-D3(BJ)": ["stays", "stays", "stays"], "ωB97M-V": ["stays", "stays", "stays"]}}, "log10_of_the_precursor's_uptake_on_TiC(100)_over_that_on_SiOCH": {"without the inhibitor": {"r²SCAN+rVV10": ["6.3 to 18.0", "7.5 to 13.7", "5.4 to 10.7"], "rev-vdW-DF2": ["5.3 to 15.4", "5.6 to 11.4", "4.0 to 8.9"], "optB88-vdW": ["1.7 to 13.6", "3.5 to 10.1", "2.1 to 7.6"], "spread": [4.6, 4.0, 3.3]}}, "at_250_C": {"the inhibitor": "By r²SCAN+rVV10, on TiC(100) the inhibitor reacts too slowly to stay, and on SiOCH it stays. On SiOCH one more molecule would still lower the free energy, by about 0.4 eV, so a real layer may be denser, and may block better. On SiOCH the layer that we call full hides only 20% of the face, not counting any groups of the face's own. On SiOCH no rate is given for the layer's loss by heat.", "without the inhibitor": "By r²SCAN+rVV10, on TiC(100) the precursor is taken up by reacting (Ru(EtCp)₂ → C₁₄H₁₇Ru* + H*, by C–H scission (one of its paths)), at about 10^-7 s⁻¹, or at about 10^-1 s⁻¹ if the product of another path (Ru(EtCp)₂ → C₁₄H₁₇Ru* + H*, by C–H scission (one of its paths)), which can fall back, is used up at once. On SiOCH the precursor is taken up by reacting (O–H* + Ru(EtCp)₂ → O–Ru(EtCp)* + EtCpH), at under 10^-10 s⁻¹. On SiOCH part of that reaction's way has no calculated top, so the rate may be too high. Its calculated uptake is at least tenfold faster on TiC(100) by all 3 methods."}}, "run_times": {"about": "Measured hours of all the calculations that this pair draws on, most of which other records share. A card is a GPU.", "programs": ["dft", "dft", "PET-MAD-S 1.6.0", "simple-dftd3 1.7"], "r²SCAN+rVV10": {"core_hours": 971.37, "card_hours": 0.04}, "rev-vdW-DF2": {"core_hours": 79.77}, "optB88-vdW": {"core_hours": 66.23}, "HSE06-D3(BJ)": {"core_hours": 0.42, "card_hours": 0.15}, "ωB97M-V": {"core_hours": 1.03, "card_hours": 0.32}, "searches, and other runs": {"core_hours": 389.07, "card_hours": 0.11}}}